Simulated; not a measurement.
{"formula": "C4H4ILiO5", "space_group": "P2_1/c", "property": "effective masses", "method": {"name": "r²SCAN+rVV10 without spin–orbit coupling or phonons, as the bare bands' conductivity masses, averaged over each edge's carriers at 300 K", "program": "The DFT code and BoltzTraP2 26.3.1"}, "notes": ["The layers lie in the bc plane.", "A carrier's mass is the harmonic mean over directions.", "The distance to the next band is the least at one k-point, among the states within 0.1 eV of the edge.", "Spin–orbit coupling on its heavy atoms can change the masses markedly.", "Values are capped at 50 mₑ. A heavier mass is only rough, and the interpolation's noise can make it far too light.", "Coordinates of k are in the reciprocal axes of the conventional cell.", "The remaining notes are on the crystal's structure and ground state.", "The gap in r²SCAN+rVV10 is typically 20 to 30% too narrow, by our tests.", "With spin–orbit coupling a gap in r²SCAN+rVV10 is usually too narrow, so it needn't be nearer the real one than the gap without."], "caution": "Some of these results are doubtful; see the notes after them.", "structure": {"cell": {"a": 7.325, "b": 6.651, "c": 15.644, "beta": 107.95}, "sites": [["Li", "4e", 0.1509, 0.0366, 0.4659], ["H", "4e", 0.1264, 0.5809, 0.2027], ["H", "4e", 0.2444, 0.6009, 0.4362], ["H", "4e", 0.3666, 0.1731, 0.0362], ["H", "4e", 0.4538, 0.2237, 0.4696], ["C", "4e", 0.1699, 0.7289, 0.2307], ["C", "4e", 0.1907, 0.7515, 0.3268], ["C", "4e", 0.1989, 0.6917, 0.5817], ["C", "4e", 0.2076, 0.6331, 0.6763], ["O", "4e", 0.0949, 0.6607, 0.048], ["O", "4e", 0.1785, 0.5875, 0.8624], ["O", "4e", 0.2227, 0.5786, 0.3698], ["O", "4e", 0.2999, 0.5951, 0.5437], ["O", "4e", 0.3758, 0.1981, 0.5082], ["I", "4e", 0.3105, 0.1554, 0.2176]], "relaxed_in": "r²SCAN+rVV10", "starting_structure": "a measured one from the Crystallography Open Database"}, "values": {"electron_mass_mₑ": 3.8, "electron_masses_by_direction_mₑ": {"at 12° from c": 2.1, "at 12° from the normal to the bc plane": 4.9, "along b": 8.0}, "electron_mass_within_layers_mₑ": 3.4, "electron_density_of_states_mass_mₑ": 4.8, "effective_density_of_conduction_states_at_300_K_per_cm3": 2.6e+20, "conduction_bottom_at": "zone-boundary point k = (0.5, 0, 0)", "distance_to_the_next_conduction_band_eV": 0.0, "hole_mass_mₑ": 3.2, "hole_masses_by_direction_mₑ": {"along a": 1.3, "along b": 5.8, "normal to the ab plane": "over 50"}, "hole_mass_within_layers_mₑ": 8.0, "hole_density_of_states_mass_mₑ": 5.6, "effective_density_of_valence_states_at_300_K_per_cm3": 3.3e+20, "valence_top_at": "Γ", "distance_to_the_next_valence_band_eV": 0.0}, "ground_state": {"method": "r²SCAN+rVV10", "program": "dft", "energy_above_hull_meV_per_atom": 177, "magnetic_order": "none"}, "notes_on_the_results": {"notes": ["Holes, whose edge lies at Γ: 1.33 mₑ along a, 5.85 along b and 120 normal to the ab plane, with a harmonic mean of 3.22. Within the layers the mass runs from 5.85 mₑ along b to 12.6 along c, with a harmonic mean of 7.99. Their density-of-states mass, with all bands and valleys, is 5.58 mₑ. At the edge's own wavevector, the next band lies 0.01 eV lower. Among the states within 0.1 eV of the edge, that vertical distance falls to zero.", "With spin–orbit coupling the valence top is at a point near k = (0, 0.17, 0.25), so the holes' masses may differ from these.", "The interpolation failed our checks on a uniform k-mesh of 80 points, so these masses are from one of 210, with any finer points near the band edges.", "The remaining notes are on the crystal's structure and ground state.", "Its volume ends 7% smaller than in the measured structure from which it began. The calculation leaves out thermal and zero-point expansion.", "The ground state's band edges weren't searched for again with spin–orbit coupling, so its gap with that may be too wide."], "on_the_method": {"known_error": "We have no test on bands as narrow as its electrons' and holes', whose masses depend strongly on the functional, and whose real carriers often hop as small polarons."}}, "run_times": {"this_property": ["r²SCAN+rVV10 single point with band energies, 13 runs (60 atoms, 18 k-points): from 11 s (bands at 1 k-point) to 3.0 min (bands at 753 k-points) on 16 vCPUs (AMD EPYC), summing to 17 min.", "BoltzTraP2, band interpolation and Boltzmann transport (60 atoms, 12 bands, 444 irreducible k-points): 5 s on 4 vCPUs (AMD EPYC).", "BoltzTraP2, band interpolation and Boltzmann transport (60 atoms, 12 bands, 1,502 irreducible k-points): 60 s on 32 vCPUs (AMD EPYC).", "Together these used 5.1 vCPU-hours."]}}